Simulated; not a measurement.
{"formula": "Hf5CuPb3", "space_group": "P6_3/mcm", "property": "plasma frequency and Fermi velocity", "method": {"name": "r²SCAN", "program": "The DFT code and BoltzTraP2 26.3.1", "known_error": "In our tests on 28 metals, its plasma frequencies missed the measured ones by 13% in the median and were mostly too high, most of all in the magnets Fe and FeSn, at 1.7 and 2.6 times the measured."}, "notes": ["BoltzTraP2 interpolated the bands from 768 irreducible k-points. The sums over the Fermi surface are at 300 K, without spin–orbit coupling. The plasma frequency is Drude's, unscreened. All electrons are taken to have one mean free path λ, which isn't calculated. Correlations that make electrons heavier are left out."], "values": {"plasma_frequency_eV": 2.85, "rms_fermi_velocity_1e5_m_per_s": 3.06, "resistivity_times_mean_free_path_1e-16_ohm_m2": 20.1, "lowest_plasma_frequency_eV": 1.85, "highest_plasma_frequency_eV": 4.19, "resistivity_times_mean_free_path_along_best_axis_1e-16_ohm_m2": 10.1, "resistivity_times_mean_free_path_along_worst_axis_1e-16_ohm_m2": 39.3}, "structure": {"cell": {"a": 8.662, "c": 5.854}, "sites": [["Hf", "4d", "1/3", "2/3", 0], ["Hf", "6g", 0.2554, 0, 0.25], ["Cu", "2b", 0, 0, 0], ["Pb", "6g", 0.6114, 0, 0.25]], "relaxed_in": "r²SCAN", "starting_structure": "a calculated one from the Materials Project"}, "ground_state": {"method": "r²SCAN", "program": "dft", "energy_above_hull_meV_per_atom": 0, "magnetic_order": "none"}, "notes_on_the_results": {"notes": ["The plasma frequency is 1.85 eV in the ab plane and 4.19 along c, with a root mean square of 2.85. On their own k-mesh, these sums have 0.70 states per eV and atom at the Fermi level.", "The resistivity times λ is 39.3 × 10⁻¹⁶ Ω m² in the ab plane and 10.1 along c, with a harmonic mean of 20.1."]}, "run_times": {"this_property": ["r²SCAN single point with band energies, 9 runs (18 atoms, 175 k-points): from 12 s (bands at 30 k-points) to 3.9 min (bands at 320 k-points) on 16 vCPUs, summing to 14 min.", "BoltzTraP2, band interpolation and Boltzmann transport, 5 runs (18 atoms): from 3 s (12 bands, 30 irreducible k-points) to 11 s (12 bands, 768 irreducible k-points) on 4 vCPUs (AMD EPYC), summing to 24 s.", "Together these used 3.8 vCPU-hours."]}}